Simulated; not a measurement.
{"formula": "K3GdF6", "space_group": "P2_1/c", "property": "the electronic and static permittivities, Born charges and optical vibrations at Γ", "method": {"name": "the dielectric response, starting from the crystal as relaxed in LDA", "program": "our DFT code", "run_in": "LDA", "as_run": ["Our DFT code calculated the response to a field and the vibrations at Γ by perturbation theory in LDA, for the relaxed crystal, in its magnetic order."], "by_quantity": ["birefringence: LDA, of the electrons alone, at long wavelengths; in size", "refractive index: LDA, of the electrons alone, at long wavelengths"], "in_general": "Perturbation theory gives the electronic permittivity and, except in most magnets, the Born charges. Where it can't take the ground state's functional, another stands in. Harmonic vibrations give the ions' part. Against measurements, r²SCAN's electronic permittivity was typically 5% off (HSE06's 2%), at worst 31% high or 66% low, and the top frequency 3%. Across 120 crystals, r²SCAN's static permittivity was typically 4% off below 20, and 21% above. Our DFT code gives the electrons' response and force constants. A repeat uses VASP. Our own scripts take slopes where runs give only forces or Berry phases, impose symmetry and sum rules, find the modes, and apply Gonze and Lee's formulas."}, "notes": ["Our DFT code calculated the response to a field and the vibrations at Γ by perturbation theory in LDA, for the relaxed crystal, in its magnetic order."], "caution": "Some of these results are doubtful; see the notes after them.", "values": {"electronic_permittivity": 2.15, "static_permittivity": null, "refractive_index": 1.467, "birefringence": 0.013, "lowest_optical_vibration_at_Γ_in_cm⁻¹": 21, "highest_vibration_at_Γ_without_the_longitudinal_shift_in_cm⁻¹": 475, "highest_vibration_at_Γ_with_the_longitudinal_shift_in_cm⁻¹": 475}, "structure": {"cell": {"a": 6.168, "b": 6.447, "c": 10.481, "beta": 123.74}, "sites": [["K", "2a", 0, 0, 0], ["K", "4e", 0.2171, 0.0591, 0.7408], ["Gd", "2d", 0.5, 0, 0.5], ["F", "4e", 0.1607, 0.1814, 0.4455], ["F", "4e", 0.2408, 0.7291, 0.4168], ["F", "4e", 0.402, 0.0706, 0.2696]], "relaxed_in": "LDA", "starting_structure": "a calculated one from the Materials Project"}, "notes_on_the_results": {"notes": ["Electronic permittivity ε∞, with the ions held: 2.15 along b, and from 2.13 to 2.17 in the plane of a and c, with a mean of 2.15. Well below the gap and above the vibrations, the mean gives a refractive index of 1.467, and the birefringence is 0.013.", "Born charges in e, as means over directions: K1 +1.22, K2 +1.17, Gd +3.46, F1 −1.17 (principal values −1.74, −0.91 and −0.87), F2 −1.17 (principal values −1.78, −0.90 and −0.83), F3 −1.17 (principal values −1.71, −0.98 and −0.81).", "The static permittivity is too unsure to count as a result. It rests on a polar vibration so soft, at 33 cm⁻¹, that a small error in the forces would change it by more than a fifth. As calculated, the static permittivity would be 11.1 along b, and from 6.32 to 27.0 in the plane of a and c, with a mean of 14.8. The lowest vibration that adds 0.1 or more is at 21 cm⁻¹ (kinetic energy 53% F, 33% Gd and 14% K). The polar vibrations' mean frequency, weighted by what each adds and taken over inverse squares, is only roughly 34 cm⁻¹.", "Optical vibrations at Γ, without the longitudinal shift, run from 21 to 475 cm⁻¹, and number 57. The lowest one's kinetic energy is 53% F, 33% Gd and 14% K, and the highest one's 100% F. With the field that a long polar wave brings, the polar vibrations reach 457 cm⁻¹ at most, so the highest frequency is still the 475 of one that isn't polar."], "on_the_method": {"caveats": ["The static permittivity is too unsure to count as a result. It rests on a polar vibration so soft, at 33 cm⁻¹, that a small error in the forces would change it by more than a fifth."]}}, "run_times": {"this_calculation": ["Our DFT code, LDA DFPT Γ-point phonons, permittivity and Born charges with their ground state (20 atoms, 36 k-points, spin-polarised): 10 min on 16 vCPUs (AMD EPYC)."]}}